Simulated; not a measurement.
{"formula": "YCuS2", "space_group": "Pnma", "property": "surface energy and band edges", "of": {"face": "(1 0 0)", "termination": "S, with Y at 0.91 Å beneath it as cut"}, "method": {"name": "r²SCAN on a slab, with HSE06 for the band edges that are marked so", "program": "dft", "known_error": "In our tests on ten faces, ionisation energies were on average 0.4 eV off in HSE06 and 0.8 in r²SCAN, and up to 1.1 and 1.7 too low (MgO), and seven faces' affinities 0.3 and 0.4 eV off on average, and up to 0.9 and 1.2; the surface energy is untested."}, "notes": ["The cut breaks 8.1 Y–S (2.71 Å) bonds per nm², for the two new faces together.", "The slab is bare and stoichiometric. A learned potential (PET-OMat) chose its cut and starting positions, from which r²SCAN relaxed it, with its middle held. A reconstruction may have been missed.", "The remaining notes are on the crystal's structure and ground state.", "r²SCAN puts Cu's and Ag's filled d levels too high, so such a compound's gap is typically 0.6 to 1.1 eV too narrow, and can close."], "values": {"surface_energy_J_per_m2": 0.62, "ionisation_energy_eV": 5.59, "electron_affinity_eV": 3.69, "ionisation_energy_hse06_eV": 6.22, "electron_affinity_hse06_eV": 3.56, "gap_at_face_eV": 1.9, "tensile_surface_stress_averaged_over_directions_N_per_m": 0.3, "outer_atoms_move_out_from_slab_middle_A": {"S": 0.02}}, "structure": {"cell": {"a": 13.454, "b": 3.946, "c": 6.245}, "sites": [["Y", "4c", 0.1345, 0.25, 0.0023], ["Cu", "4c", 0.4565, 0.25, 0.1218], ["S", "4c", 0.2979, 0.25, 0.2562], ["S", "4c", 0.4612, 0.25, 0.7461]], "relaxed_in": "r²SCAN", "starting_structure": "a measured one from the Crystallography Open Database", "slab": {"atoms": 32, "thickness_A": 26.9, "surface_cell": {"a": 3.95, "b": 6.25, "gamma": 90.0}}}, "ground_state": {"method": "r²SCAN", "program": "dft", "energy_above_hull_meV_per_atom": 0, "magnetic_order": "none"}, "notes_on_the_results": {"notes": ["Another cut of this face gives 0.64 J/m²."]}, "run_times": {"this_property": ["The learned potential PET-OMat, first guess at the structure, which DFT may not use (16 atoms): 9 s on 4 vCPUs (AMD EPYC).", "The learned potential PET-OMat, screening and relaxations of candidate slabs, 4 runs (at most 128 atoms): from 34 s (1 face) to 4.7 min (13 faces) on 16 vCPUs, summing to 7.5 min.", "r²SCAN relaxation in a fixed cell, 7 runs (cell with vacuum): from 9 s (16 atoms, 15 k-points, 5 steps) to 48 s (48 atoms, 10 k-points, 5 steps) on 16 vCPUs (AMD EPYC), summing to 3.3 min.", "r²SCAN relaxation in a fixed cell (16 atoms, 15 k-points, cell with vacuum, 4 steps): 27 s on 4 vCPUs (AMD EPYC).", "r²SCAN single point, 10 runs: from 12 s (16 atoms, 8 k-points, cell with vacuum) to 1.7 min (32 atoms, 12 k-points, cell with vacuum) on 4 vCPUs (AMD EPYC), summing to 4.9 min.", "r²SCAN single point, 5 runs (cell with vacuum): from 16 s (32 atoms, 24 k-points) to 36 s (48 atoms, 12 k-points) on 16 vCPUs (AMD EPYC), summing to 2.2 min.", "r²SCAN single point with band energies, 4 runs (cell with vacuum): from 54 s to 87 s (both of those: 48 atoms, 12 k-points, bands at 21 k-points) on 16 vCPUs, summing to 4.3 min.", "r²SCAN single point with band energies, 2 runs (16 atoms, bands at 1 k-point): 12 s (30 k-points) and 13 s (24 k-points) on 4 vCPUs (AMD EPYC).", "HSE06 single point with band energies (16 atoms, 30 k-points, bands at 4 k-points): 35 s on 16 vCPUs (AMD EPYC).", "HSE06 single point, 4 runs (cell with vacuum): from 96 s (16 atoms, 8 k-points) to 7.7 min (32 atoms, 4 k-points) on 16 vCPUs (AMD EPYC), summing to 17 min.", "Together these used 9.6 vCPU-hours.", "These runs were for 4 cuts of its faces together."]}}